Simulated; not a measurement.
{"material": "amorphous SiO₂/largely crystalline HfO₂ with an oxide layer of 50% Pb and 50% Sr", "family": "dipole layers between amorphous silica and largely crystalline hafnia", "design": {"dopant": "Sr", "codopant": "Pb", "share": 50}, "added_cations_1e14_per_cm2": {"Pb": 3.63, "Sr": 3.63}, "method": "Learned potentials made this structure. NEP89 quenched the two films, and PET-MAD relaxed them, and then, with every mass set to 25 u, melted the middle of the stack at 5000 K, held it at 3200 K for 4.5 ps, cooled it to 1400 K in 9 ps and then to 100 K, and relaxed it. r²SCAN at 500 eV (PAW, Γ point, dipole correction) then relaxed it for up to 12 steps, towards 0.12 eV/Å. Atoms tagged 0 stayed where the potentials put them, and those tagged 2 moved as one body. The undoped stacks' and crystalline oxides' values were calculated beforehand in the DFT code, with the same PAW files. A threshold shift is the vacuum step of a blank, which is the same stack with a layer of HfO₂, less this stack's.", "check_against_measurements": "This method missed its check: for six elements, differences between mean shifts were 0.32 V off, where 0.25 was allowed and predicting no change gives 0.44. That supports a large change's direction, and not its size. The other quantities are unchecked. No measured shift was compared for Pb. Measured with Sr alone, in other stacks: the most negative of five caps of unknown dose (Kirsch et al., Applied Physics Letters, 2008), whose shifts were 0.25 to 0.6 V in size (Sivasubramani et al., VLSI Symposium 2007).", "limits": "There is no silicon channel, gate metal or fixed charge, and the layer was put at the interface by hand. The potentials have no explicit long-range electrostatics. PET-MAD's energies favour large dipoles more than r²SCAN's do, so it probably exaggerates differences between layers. The slab's free faces can set its gap. The melt's height is fixed by an assumed volume for each oxide, which the added thickness mostly repeats.", "note": "This is one small glass. Its step scatters from glass to glass by 0.6 to 1.2 V, depending on the layer, so only the mean of many is a prediction. A state's shares are as the DFT code divides it among the atoms, and another division would give other shares.", "zero_of_the_shifts": "The blank only adds HfO₂ to HfO₂, which should shift nothing, yet its vacuum step lies 0.26 ± 0.05 V from that of the stack with no layer, for an unknown cause. So the zero of these shifts is unsure by about that much, and those from the blank were mostly more negative than the measured ones.", "threshold_shift_of_all_cells_V": {"mean": -1.064, "standard_error": 0.081, "cells": 126, "mean_from_the_stack_with_no_layer": -0.791}, "r2SCAN": {"vacuum_step_hafnia_less_silica_eV": -0.879, "slab_gap_eV": 2.691, "highest_filled_state_shares": {"O": 0.69, "Si": 0.0, "Hf": 0.03, "Sr": 0.01, "Pb": 0.27}, "lowest_empty_state_shares": {"O": 0.42, "Si": 0.02, "Hf": 0.02, "Sr": 0.06, "Pb": 0.49}, "threshold_shift_V": -0.292, "largest_force_left_eV_per_angstrom": 0.931, "dopants": {"Pb": {"effective_coordination_number": 3.11, "oxygen_bond_angstrom": 2.326, "share_of_its_oxygens_on_Si": 0.45, "share_of_its_oxygens_on_Hf": 0.55}, "Sr": {"effective_coordination_number": 4.83, "oxygen_bond_angstrom": 2.48, "share_of_its_oxygens_on_Si": 0.35, "share_of_its_oxygens_on_Hf": 0.65}}, "Si_O_Si_bridges": 45, "oxygens_on_one_Si": 6, "O_O_bonds": 0}, "structure_from_the_learned_potentials": {"cell_angstrom": [10.5, 10.5, 29.0], "elements": "O O O O O Si Si O O O O O O O Si O O Si O O O Si Si Si Si O O Si O O O Si O Si O O O O O O O Si O O O Si O Si O O Si Si O O Si O Si O O Si Si O O O Si O Si O O Si O Si Hf Hf Hf Hf Hf O O O O Hf O O Hf O Hf Hf Hf O O O O Hf O Hf O O O O O O O O O O O O O O O Hf Hf O Hf O Hf O O O Hf O Hf O O O O Hf O Hf O Hf Hf Hf O O O O O O O O O Hf O Sr O O Pb Sr Sr O Pb O O O Sr Pb Pb O", "tags": "1110111100111110000111101000101100000110110110000100000100101100011000012121212121222121221112221112222122112112122122121111221111112122122122111111111111111111", "positions_angstrom": [[5.511, 0.388, 13.992], [2.095, 7.645, 10.386], [2.329, 4.754, 9.954], [6.349, 4.383, 5.69], [6.711, 8.988, 9.241], [4.95, 7.205, 12.464], [2.973, 4.958, 11.443], [5.099, 8.429, 11.364], [3.03, 7.819, 6.043], [0.044, 4.913, 8.421], [7.788, 8.71, 11.629], [6.033, 2.473, 12.656], [6.253, 6.314, 12.103], [7.154, 4.322, 11.06], [5.336, 0.952, 12.515], [4.617, 9.996, 6.211], [5.6, 1.878, 5.697], [1.66, 4.864, 8.477], [2.139, 3.711, 7.445], [3.568, 6.385, 12.026], [8.714, 6.321, 11.1], [5.832, 3.437, 11.357], [2.442, 8.798, 9.353], [7.954, 4.515, 5.955], [7.161, 5.918, 10.825], [3.749, 8.804, 8.392], [10.024, 2.492, 7.376], [2.183, 3.877, 5.824], [5.876, 2.514, 10.072], [4.959, 3.397, 7.77], [4.84, 7.601, 13.972], [10.279, 1.744, 10.664], [3.728, 3.622, 5.394], [8.817, 10.15, 6.091], [9.662, 0.844, 5.359], [1.021, 2.878, 5.229], [1.15, 9.013, 8.389], [1.411, 1.957, 10.848], [6.629, 6.451, 9.379], [2.187, 6.271, 7.882], [1.83, 4.535, 12.51], [2.812, 1.172, 10.656], [5.723, 0.973, 8.169], [9.6, 8.347, 9.787], [2.534, 10.102, 10.387], [6.803, 7.678, 8.242], [1.872, 5.429, 5.416], [10.202, 9.527, 8.873], [5.679, 7.827, 7.073], [6.184, 0.215, 11.335], [5.149, 3.364, 6.142], [10.038, 2.383, 5.749], [9.385, 9.998, 7.592], [8.171, 4.303, 7.57], [5.798, 0.552, 6.587], [3.488, 1.816, 9.349], [9.48, 3.697, 8.318], [8.848, 3.365, 5.209], [10.139, 0.329, 9.902], [4.233, 8.568, 6.878], [6.442, 9.201, 10.842], [9.557, 2.992, 9.809], [7.244, 10.468, 6.208], [8.555, 5.945, 5.438], [9.135, 7.288, 6.158], [4.369, 4.102, 11.465], [4.96, 2.197, 8.83], [8.223, 7.359, 7.516], [0.26, 7.228, 6.335], [1.817, 6.752, 6.371], [8.934, 8.699, 5.356], [9.175, 7.904, 11.282], [0.94, 1.335, 23.355], [5.074, 4.864, 19.561], [3.535, 3.085, 22.27], [0.006, 8.401, 19.68], [8.783, 6.585, 22.247], [3.744, 3.17, 20.098], [2.418, 4.834, 21.975], [6.435, 4.963, 17.929], [7.663, 4.836, 21.962], [2.39, 3.144, 18.236], [4.906, 3.089, 23.744], [7.348, 10.079, 23.78], [6.2, 1.333, 23.366], [1.31, 8.464, 17.97], [3.536, 6.587, 22.267], [7.822, 3.015, 18.347], [8.781, 10.085, 22.246], [2.092, 3.082, 23.791], [7.529, 2.952, 16.271], [8.935, 4.79, 18.264], [1.871, 6.559, 16.177], [6.2, 4.835, 23.364], [10.15, 3.084, 23.722], [0.944, 4.832, 23.357], [1.145, 10.071, 19.945], [6.29, 3.191, 19.726], [9.169, 1.383, 18.068], [4.945, 1.341, 21.785], [4.945, 8.335, 21.783], [7.349, 6.585, 23.778], [2.09, 6.585, 23.784], [4.083, 10.093, 19.888], [7.664, 8.334, 21.959], [10.192, 1.338, 21.765], [6.285, 6.518, 19.878], [9.027, 3.021, 20.117], [10.193, 8.339, 21.767], [1.185, 4.831, 18.102], [3.306, 10.051, 16.359], [6.202, 8.332, 23.362], [7.792, 6.591, 18.445], [7.348, 3.086, 23.78], [0.944, 8.336, 23.355], [3.739, 6.546, 20.118], [3.533, 10.088, 22.267], [4.904, 10.088, 23.739], [6.636, 0.975, 18.56], [2.089, 10.086, 23.788], [2.614, 10.055, 18.18], [9.033, 6.602, 20.125], [5.056, 1.54, 19.641], [3.904, 8.046, 18.04], [10.151, 6.586, 23.721], [4.904, 6.586, 23.743], [1.035, 3.055, 19.837], [5.05, 8.146, 19.657], [1.042, 6.634, 19.795], [2.365, 6.565, 18.215], [1.447, 1.245, 18.08], [10.394, 4.809, 19.659], [8.781, 3.086, 22.247], [0.008, 1.294, 19.633], [2.417, 1.337, 21.972], [10.192, 4.833, 21.769], [7.85, 9.972, 16.14], [2.419, 8.339, 21.974], [4.943, 4.84, 21.784], [9.036, 10.071, 20.063], [10.148, 10.091, 23.721], [7.664, 1.334, 21.969], [6.594, 8.574, 18.398], [8.027, 10.088, 18.096], [9.699, 1.995, 12.159], [5.409, 8.772, 15.959], [9.188, 8.27, 18.117], [2.36, 3.221, 16.169], [1.962, 8.403, 12.401], [3.959, 1.583, 15.604], [10.169, 7.706, 16.027], [3.779, 1.199, 11.994], [3.045, 5.06, 15.212], [3.726, 4.91, 18.02], [3.975, 1.694, 18.003], [10.256, 7.993, 12.453], [7.876, 1.231, 14.642], [10.137, 4.211, 12.549], [6.658, 4.97, 15.722], [7.951, 6.632, 16.356]]}, "structure_after_r2SCAN": {"cell_angstrom": [10.5, 10.5, 29.0], "elements": "O O O O O Si Si O O O O O O O Si O O Si O O O Si Si Si Si O O Si O O O Si O Si O O O O O O O Si O O O Si O Si O O Si Si O O Si O Si O O Si Si O O O Si O Si O O Si O Si Hf Hf Hf Hf Hf O O O O Hf O O Hf O Hf Hf Hf O O O O Hf O Hf O O O O O O O O O O O O O O O Hf Hf O Hf O Hf O O O Hf O Hf O O O O Hf O Hf O Hf Hf Hf O O O O O O O O O Hf O Sr O O Pb Sr Sr O Pb O O O Sr Pb Pb O", "tags": "1110111100111110000111101000101100000110110110000100000100101100011000012121212121222121221112221112222122112112122122121111221111112122122122111111111111111111", "positions_angstrom": [[5.341, 0.385, 13.722], [2.045, 7.883, 10.552], [2.306, 4.647, 9.91], [6.349, 4.383, 5.69], [6.736, 9.072, 9.083], [4.732, 7.271, 12.08], [3.093, 4.781, 11.293], [4.999, 8.465, 11.011], [3.03, 7.819, 6.043], [0.044, 4.913, 8.421], [7.63, 8.996, 11.543], [6.107, 2.415, 12.451], [6.174, 6.538, 12.095], [7.277, 4.491, 11.252], [5.216, 1.02, 12.3], [4.617, 9.996, 6.211], [5.6, 1.878, 5.697], [1.66, 4.864, 8.477], [2.139, 3.711, 7.445], [3.58, 6.269, 11.59], [8.672, 6.591, 11.344], [6.04, 3.478, 11.223], [2.442, 8.886, 9.398], [7.954, 4.515, 5.955], [7.206, 6.074, 10.938], [3.749, 8.804, 8.392], [10.024, 2.492, 7.376], [2.183, 3.877, 5.824], [6.261, 2.692, 9.863], [4.959, 3.397, 7.77], [4.213, 7.741, 13.499], [10.228, 1.788, 10.655], [3.728, 3.622, 5.394], [8.817, 10.15, 6.091], [9.662, 0.844, 5.359], [1.021, 2.878, 5.229], [1.15, 9.013, 8.389], [1.354, 2.07, 10.724], [6.697, 6.519, 9.442], [2.187, 6.271, 7.882], [2.155, 4.245, 12.487], [2.766, 1.325, 10.588], [5.723, 0.973, 8.169], [9.532, 8.398, 9.802], [2.604, 10.291, 10.229], [6.803, 7.678, 8.242], [1.872, 5.429, 5.416], [10.202, 9.527, 8.873], [5.679, 7.827, 7.073], [5.858, 0.322, 10.985], [5.149, 3.364, 6.142], [10.038, 2.383, 5.749], [9.385, 9.998, 7.592], [8.171, 4.303, 7.57], [5.798, 0.552, 6.587], [3.654, 2.044, 9.476], [9.48, 3.697, 8.318], [8.848, 3.365, 5.209], [10.146, 0.347, 9.894], [4.233, 8.568, 6.878], [6.321, 9.318, 10.626], [9.454, 2.967, 9.782], [7.244, 10.468, 6.208], [8.555, 5.945, 5.438], [9.135, 7.288, 6.158], [4.536, 4.03, 11.24], [5.108, 2.256, 8.854], [8.223, 7.359, 7.516], [0.26, 7.228, 6.335], [1.817, 6.752, 6.371], [8.934, 8.699, 5.356], [9.053, 8.185, 11.328], [0.309, 1.478, 22.335], [4.478, 4.978, 18.552], [2.903, 3.228, 21.25], [-0.59, 8.528, 18.697], [8.152, 6.728, 21.227], [3.102, 3.294, 19.044], [1.787, 4.977, 20.955], [5.838, 4.999, 16.922], [7.032, 4.979, 20.942], [1.758, 3.289, 17.248], [4.274, 3.232, 22.724], [6.716, 10.222, 22.76], [5.568, 1.476, 22.346], [0.674, 8.58, 16.937], [2.904, 6.73, 21.247], [7.204, 3.182, 17.382], [8.15, 10.228, 21.226], [1.461, 3.226, 22.771], [7.208, 3.13, 15.36], [8.34, 4.977, 17.243], [1.495, 6.73, 15.077], [5.569, 4.978, 22.344], [9.518, 3.228, 22.702], [0.313, 4.976, 22.337], [0.554, 10.227, 18.872], [5.655, 3.298, 18.77], [8.583, 1.524, 17.081], [4.314, 1.484, 20.765], [4.314, 8.478, 20.763], [6.717, 6.728, 22.758], [1.459, 6.728, 22.764], [3.449, 10.252, 18.859], [7.033, 8.477, 20.939], [9.561, 1.481, 20.745], [5.634, 6.648, 18.844], [8.426, 3.185, 19.092], [9.561, 8.482, 20.747], [0.582, 5.005, 17.06], [2.538, 10.195, 15.263], [5.57, 8.476, 22.342], [7.166, 6.717, 17.471], [6.717, 3.229, 22.76], [0.313, 8.479, 22.335], [3.099, 6.688, 19.07], [2.902, 10.231, 21.246], [4.273, 10.231, 22.718], [6.007, 1.12, 17.478], [1.458, 10.229, 22.768], [1.975, 10.184, 17.133], [8.422, 6.709, 19.143], [4.43, 1.665, 18.597], [3.282, 8.26, 17.031], [9.52, 6.729, 22.701], [4.273, 6.73, 22.723], [0.432, 3.223, 18.817], [4.406, 8.293, 18.673], [0.441, 6.779, 18.8], [1.74, 6.752, 17.21], [0.822, 1.429, 17.024], [9.778, 4.986, 18.647], [8.15, 3.229, 21.227], [-0.588, 1.457, 18.626], [1.785, 1.48, 20.952], [9.561, 4.976, 20.749], [7.688, 9.956, 15.283], [1.788, 8.482, 20.954], [4.311, 4.983, 20.764], [8.455, 10.242, 19.073], [9.517, 10.234, 22.7], [7.032, 1.478, 20.949], [5.993, 8.795, 17.533], [7.48, 10.228, 17.21], [9.738, 1.907, 12.197], [5.027, 9.048, 15.236], [8.555, 8.358, 17.236], [1.709, 3.438, 15.061], [1.883, 8.583, 12.714], [3.322, 1.712, 14.542], [9.368, 8.049, 15.006], [3.616, 1.385, 12.017], [3.074, 5.32, 14.653], [3.112, 5.047, 17.008], [3.35, 1.841, 16.941], [10.042, 8.488, 12.524], [8.03, 1.37, 14.008], [10.62, 3.924, 13.403], [6.335, 5.043, 14.634], [7.195, 6.922, 15.432]]}, "run_times": ["melt and quench of 2 cells with the learned potential PET-MAD, 64 runs (160 atoms): 3,573 to 6,079 s each on 4 vCPUs (AMD EPYC, Intel Xeon).", "r²SCAN relaxation, 128 runs (160 atoms): 104 to 586 s each on 16 vCPUs (AMD EPYC, Intel Xeon).", "HSE06 single point, 4 runs (160 atoms): 405 to 635 s each on 16 vCPUs (AMD EPYC)."]}